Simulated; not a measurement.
{"formula": "Pr2MoB2O9", "space_group": "P-1", "property": "point defect", "of": {"defect": "O vacancy", "site": ["O", "2i", 0.3595, 0.0552, 0.378]}, "method": {"name": "HSE06 supercell at one k-point, with the atoms held where r²SCAN left them after a search in PBEsol, and corrected for its size", "program": "VASP 6.6.1, with our DFT code for the band gap and the permittivities, and pydefect 0.10.1 for the correction", "known_error": "Seven anion vacancies' levels were 0.5 eV from measured ones on average."}, "notes": ["Only the nearest neighbours are listed, so longer bonds may be left out.", "In such a compound of Mo, HSE06's gap may be too wide as well as too narrow, and the levels' depths err with it.", "The remaining notes are on the crystal's structure and ground state.", "Pr is calculated as trivalent, with its 4f electrons held in the core, so their moment and levels are left out. Its PAW file is pslibrary's, regenerated with an added f projector that was set by agreement with VASP.", "Pr's filled 4f level can really lie above the anions' bands, and narrow the gap greatly.", "The gap in r²SCAN is usually too narrow, unless a real 4f level lies inside it."], "caution": "Some of these results are doubtful; see the notes after them.", "structure": {"cell": {"a": 5.311, "b": 7.036, "c": 10.633, "alpha": 74.89, "beta": 76.24, "gamma": 73.38}, "sites": [["Pr", "2i", 0.1304, 0.4204, 0.3145], ["Pr", "2i", 0.3449, 0.2948, 0.9519], ["Mo", "2i", 0.4666, 0.7905, 0.4193], ["B", "2i", 0.0425, 0.9114, 0.1369], ["B", "2i", 0.2386, 0.7483, 0.8443], ["O", "2i", 0.0248, 0.7182, 0.1448], ["O", "2i", 0.0471, 0.6444, 0.8599], ["O", "2i", 0.1904, 0.9569, 0.8151], ["O", "2i", 0.1925, 0.3165, 0.5567], ["O", "2i", 0.2663, 0.9754, 0.0765], ["O", "2i", 0.2677, 0.7093, 0.5697], ["O", "2i", 0.3595, 0.0552, 0.378], ["O", "2i", 0.4211, 0.6729, 0.2993], ["O", "2i", 0.4897, 0.6366, 0.8656]], "relaxed_in": "r²SCAN", "starting_structure": "a measured one from the Crystallography Open Database"}, "values": {"host_band_gap_eV": 4.73, "stable_charges": [2, 1, 0], "further_charges_may_be_stable": true, "transition_levels": [{"charges": "+2/+1", "above_valence_band_eV": 2.1, "below_conduction_band_eV": 2.64}, {"charges": "+1/0", "above_valence_band_eV": 3.33, "below_conduction_band_eV": 1.4}]}, "ground_state": {"method": "r²SCAN", "program": "our DFT code", "energy_above_hull_meV_per_atom": 0, "magnetic_order_without_4f_moments": "none"}, "notes_on_the_results": {"notes": ["Charges from +2 to 0 were calculated, in a supercell of 84 atoms whose images lie 10.0 Å apart. There, at one mean-value k-point, away from Γ, VASP relaxed eight defect structures with PBEsol, and then, with r²SCAN, the best at each charge that the defect held. A relaxation stops, often at its first step in the second functional, once it is predicted to gain under 4 meV more in the first or 8 meV in the second, and that gain is counted. One that runs out of steps may have up to 50 meV left. The size correction (after Kumagai and Oba) uses a static permittivity of 9.6 to 11.4 by axis. Of three sites it is on the one that is lowest at a charge of +2, by 0.00 and 0.44 eV in PBEsol. Its other charges were started only there, and on another site its levels may differ. Of the nine sites that O has, only three were calculated.", "VASP then ran HSE06 on three of the defect's structures and on the perfect cell, with the atoms held. Those are the states that were stable in r²SCAN or might become so, and the hybrid hasn't tested any other charge. The valence-band top is the perfect cell's highest level, moved by r²SCAN's step from its k-point to the true top, and the gap of 4.7 eV is HSE06's by our DFT code. The 4f electrons of Pr are held in the core, so any band edge, level or trapping that they would bring is left out.", "As the Fermi level rises through the gap, the defect's charge goes from +2 to +1, then 0. (+2/+1) lies 2.10 eV above the valence-band top and 2.64 eV below the conduction-band bottom. (+1/0) lies 3.33 eV above the valence-band top and 1.40 eV below the conduction-band bottom. No negative state was found to be stable in the gap.", "Counting from the valence-band top, the study from r²SCAN's energies, in the same gap, has (+2/+1) at 1.97 eV; (+1/0) at 3.33 eV.", "At a charge of +2, one O atom nearby moves 1.1 Å, to lie between two empty sites, and then has 2 Mo at 1.86 to 1.95 Å, while one other O atom moves 0.6 Å towards the site. At a charge of +1, with one unpaired electron and 86% of the atoms' spin on one Mo, its nearest Mo (at first 1.75 Å away) moves about 0.05 Å outwards. At a charge of 0, its nearest Mo (at first 1.75 Å away) moves about 0.15 Å outwards.", "No run was made at a negative charge, since the search stops where PBEsol shows no level of the defect's own for more electrons, so such a state isn't ruled out."]}, "run_times": {"this_property": ["Our DFT code, r²SCAN single point (28 atoms, 24 k-points): 22 s on 4 vCPUs (AMD EPYC).", "Our DFT code, HSE06 single point with band energies (28 atoms, 18 k-points, bands at 5 k-points): 2.9 min on 16 vCPUs (AMD EPYC).", "Our DFT code, r²SCAN single point with band energies (28 atoms, 64 k-points, bands at 4 k-points): 13 s on 16 vCPUs (AMD EPYC).", "Our DFT code, r²SCAN DFPT Γ-point phonons, permittivity and Born charges with their ground state (28 atoms, 24 k-points): 31 min on 16 vCPUs (AMD EPYC).", "pydefect, finite-size charge corrections, 10 runs: 2 to 4 s each on 4 vCPUs (AMD EPYC), summing to 26 s.", "Its runs, timed or not, include those on the perfect crystal, and the semilocal search for the defect's structures."]}}